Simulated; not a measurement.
{"formula": "K3(B12H12)Cl", "space_group": "R-3m", "property": "relaxed structure and formation energy", "method": {"name": "r²SCAN", "program": "dft", "known_error": "On compounds other than oxides and halides in our tests, it missed measured formation enthalpies by 0.06 eV per atom and volumes by 1.6% on average. Its competing phases and elements may have used any of our builds. Put on one zero, their energies agreed within 0.13 meV per atom in nine of ten, but about one magnetic run in fifty ended in another state."}, "notes": ["The hull is built from a list of measured and predicted phases of these elements, in the same method. Most of those were relaxed by a learned potential and then loosely by DFT, which in a few left the potential's cell as it was.", "The formation energy leaves out zero-point energy, which matters with so much hydrogen.", "A label such as B1 counts that element's sites, in the structure's order.", "The formation energy is relative to bcc K, α-rhombohedral B, H₂ molecules and Cl₂ molecules.", "Our list of phases has no other structure of this formula, so none was compared.", "The gap in r²SCAN is typically 20 to 30% too narrow, by our tests."], "values": {"formation_energy_eV_per_atom": -0.532, "energy_above_hull_meV_per_atom": 7, "cohesive_energy_eV_per_atom": 4.32, "band_gap_eV": 5.71, "gap_is_direct": false, "least_direct_gap_eV": 5.8, "density_g_per_cm3": 1.58, "volume_Å3_per_atom": 11.07, "magnetic_order": "none", "dimensions_of_bonding": 3, "is_polar": false, "nearest_neighbours_Å": {"B–H": 1.19, "K–H": 2.85, "H–Cl": 3.13}, "neighbours": {"K": "10 H (4 at 2.85, 4 at 2.92 and 2 at 3.10 Å) and 2 Cl at 3.39 Å (Cl–K–Cl 180°)", "B1": "1 H at 1.19 Å and 5 B (4 at 1.77 and 1 at 1.78 Å)", "B2": "1 H at 1.20 Å and 5 B (2 at 1.77 and 3 at 1.78 Å)", "H1": "1 B at 1.19 Å and 2 K at 2.85 Å", "H2": "1 B at 1.20 Å and 3 K (2 at 2.92 and 1 at 3.10 Å)", "Cl": "6 H at 3.13 Å and 6 K at 3.39 Å"}, "shortest_distances_of_other_pairs_Å": {"K–B": 3.42}, "lowest_mixture_of_other_formulas": [{"formula": "K2B12H12", "space_group": "Fm-3", "share_of_atoms": 0.929, "formation_energy_eV_per_atom": -0.409, "structure_is_from": "the Materials Project"}, {"formula": "KCl", "space_group": "Fm-3m", "share_of_atoms": 0.071, "formation_energy_eV_per_atom": -2.238, "structure_is_from": "the Materials Project"}], "energy_above_that_mixture_meV_per_atom": 7}, "structure": {"cell": {"a": 9.868, "c": 11.029}, "sites": [["K", "9d", 0.5, 0, 0.5], ["B", "18h", 0.0597, 0.9403, 0.3786], ["B", "18h", 0.097, 0.903, 0.5291], ["H", "18h", 0.1014, 0.8986, 0.2922], ["H", "18h", 0.1655, 0.8345, 0.552], ["Cl", "3a", 0, 0, 0]], "relaxed_in": "r²SCAN", "before_relaxation": {"source": "a guess, made by putting other elements into a known structure and scaling its cell", "space_group": "R-3m", "cell": {"a": 10.078, "c": 11.099}, "sites": [["K", "9d", 0.5, 0, 0.5], ["B", "18h", 0.0575, 0.9425, 0.3806], ["B", "18h", 0.0933, 0.9067, 0.5286], ["H", "18h", 0.0943, 0.9057, 0.3077], ["H", "18h", 0.147, 0.853, 0.549], ["Cl", "3a", 0, 0, 0]]}}, "notes_on_the_results": {"notes": ["DFT reaches this structure both by itself and after a learned potential has taken the relaxation's first steps. No distortion of lower symmetry was looked for, except any that an order of spins or orbitals brings, so the crystal may be unstable against one.", "No moments survive from a start with parallel spins.", "The band gap is indirect, from the zone-boundary point k = (0.5, 0, 0.5) to Γ. The least direct gap lies at Γ. Here k is in the reciprocal axes of the conventional cell."]}, "run_times": {"relaxation_and_ground_state": ["The learned potential PET-MAD, first guess at the structure, which DFT may not use (28 atoms): 15 s on 4 vCPUs (Intel Xeon).", "r²SCAN single point, 2 runs (28 atoms, spin-polarised): 24 s (32 k-points) and 30 s (54 k-points) on 4 vCPUs (Intel Xeon).", "r²SCAN relaxation, 3 runs (28 atoms): from 7 s (3×3×3 k-mesh, 6 steps) to 10 s (54 k-points, 7 steps) on 16 vCPUs (AMD EPYC), summing to 25 s.", "r²SCAN relaxation (28 atoms, 3×3×3 k-mesh, 5 steps): 12 s on 4 vCPUs (AMD EPYC).", "r²SCAN single point with band energies, 2 runs (28 atoms, 32 k-points): 4 s (bands at 21 k-points) and 8 s (bands at 42 k-points) on 16 vCPUs (AMD EPYC).", "Together these used 15 vCPU-minutes."]}}